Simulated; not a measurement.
{"formula": "La8Sn2Si", "space_group": "C2/m", "property": "relaxed structure and formation energy", "method": {"name": "r²SCAN", "program": "dft", "known_error": "On alloys and other crystals with few anions or none in our tests, it missed measured formation enthalpies by 0.05 eV per atom and volumes by 1.5% on average. Its competing phases and elements may have used any of our builds. Put on one zero, their energies agreed within 0.13 meV per atom in nine of ten, but about one magnetic run in fifty ended in another state."}, "notes": ["A learned potential took the relaxation's first steps, and DFT finished it. No distortion of lower symmetry was looked for, except any that an order of spins or orbitals brings, so the crystal may be unstable against one.", "The values with spin–orbit coupling rest on a further run, with no atom moved and the spins started along c. All the others leave it out.", "The hull is built from a list of measured and predicted phases of these elements, in the same method. Most of those were relaxed by a learned potential and then loosely by DFT, which in a few left the potential's cell as it was.", "The states at the Fermi level are averaged over about 0.1 eV.", "A label such as La1 counts that element's sites, in the structure's order.", "The formation energy is relative to double hcp La, grey Sn and diamond Si.", "Our list of phases has no other structure of this formula, so none was compared.", "r²SCAN puts grey tin, the reference for Sn, about 0.1 eV per atom too far below white tin, the metal (against the real difference in Mehl et al., arXiv:2010.07168). So a metal's formation energy can be about 0.1 eV too high for each Sn atom, as our fit to measured intermetallics also finds, with a wide scatter. That changes its energy above the hull only where elemental Sn is a competing phase."], "caution": "Some of these results are doubtful; see the notes after them.", "values": {"formation_energy_eV_per_atom": -0.518, "energy_above_hull_meV_per_atom": 76, "cohesive_energy_eV_per_atom": 4.39, "band_gap_eV": 0.0, "states_at_fermi_level_per_eV_per_atom": 1.03, "unenhanced_sommerfeld_coefficient_mJ_per_K2_per_mol_of_atoms": 2.44, "density_g_per_cm3": 6.46, "volume_Å3_per_atom": 32.17, "magnetic_order": "ferromagnetic", "kind_of_order_is_decided_in_this_method": false, "net_moment_μB_per_formula_unit": 0.9, "formation_energy_with_spin_orbit_eV_per_atom": -0.518, "band_gap_with_spin_orbit_eV": 0.0, "states_at_fermi_level_with_spin_orbit_per_eV_per_atom": 1.03, "dimensions_of_bonding": 3, "is_polar": false, "nearest_neighbours_Å": {"La–Si": 3.02, "La–Sn": 3.35}, "neighbours": {"La1": "1 Si at 3.13 Å, 10 La at 3.31 to 4.18 Å and 2 Sn at 3.40 Å", "La2": "1 Si at 3.02 Å, 3 Sn (2 at 3.35 and 1 at 3.46 Å) and 7 La at 3.46 to 3.97 Å", "La3": "4 Sn (1 at 3.44, 2 at 3.51 and 1 at 3.86 Å) and 9 La at 3.46 to 4.23 Å", "La4": "2 Si at 3.13 Å, 9 La (3 at 3.22 to 3.31 and 6 at 3.81 to 4.23 Å) and 2 Sn at 3.44 and 4.01 Å", "Sn": "11 La at 3.35 to 4.01 Å", "Si": "8 La (2 at 3.02 and 6 at 3.13 Å)"}, "lowest_mixture_of_other_formulas": [{"formula": "La6Sn2Si", "space_group": "P-62m", "share_of_atoms": 0.818, "formation_energy_eV_per_atom": -0.726, "structure_is_from": "Alexandria"}, {"formula": "La", "share_of_atoms": 0.182}], "energy_above_that_mixture_meV_per_atom": 76}, "structure": {"cell": {"a": 19.74, "b": 5.37, "c": 7.028, "beta": 108.18}, "sites": [["La", "4i", 0.0846, 0, 0.4586], ["La", "4i", 0.1523, 0, 0.9946], ["La", "4i", 0.2789, 0, 0.6957], ["La", "4i", 0.4999, 0, 0.2289], ["Sn", "4i", 0.3313, 0, 0.2727], ["Si", "2a", 0, 0, 0]], "relaxed_in": "r²SCAN", "before_relaxation": {"source": "a calculated one from the Alexandria database", "space_group": "C2/m", "cell": {"a": 19.598, "b": 5.368, "c": 7.022, "beta": 107.94}, "sites": [["La", "4i", 0.0857, 0, 0.4594], ["La", "4i", 0.1518, 0, 0.9899], ["La", "4i", 0.2803, 0, 0.6957], ["La", "4i", 0.4994, 0, 0.2297], ["Sn", "4i", 0.33, 0, 0.2716], ["Si", "2a", 0, 0, 0]]}}, "notes_on_the_results": {"notes": ["The magnetic order is undecided, since the lowest states are too close to rank with confidence. DFT often gives a metal weak moments that the real one lacks, so this one's may not be real."]}, "run_times": {"relaxation_and_ground_state": ["The learned potential PET-MAD, first guess at the structure, which DFT may not use (11 atoms): 13 s on 4 vCPUs (Intel Xeon).", "r²SCAN single point, 2 runs (11 atoms): 19 s (144 k-points, light settings) and 34 s (36 k-points, spin-polarised) on 4 vCPUs (AMD EPYC).", "r²SCAN single point, 19 runs: from 18 s (11 atoms, 280 k-points) to 85 s (22 atoms, 140 k-points, spin-polarised) on 16 vCPUs (AMD EPYC), summing to 11 min.", "r²SCAN relaxation (11 atoms, 120 k-points, spin-polarised, 9 steps): 89 s on 16 vCPUs (AMD EPYC).", "r²SCAN single point with band energies (11 atoms, 280 k-points, bands at 183 k-points, spin-polarised): 85 s on 16 vCPUs (AMD EPYC).", "r²SCAN single point with density of states (11 atoms, 48 k-points, 384-point k-mesh for the density of states, spin-polarised): 41 s on 16 vCPUs (AMD EPYC).", "r²SCAN+SOC single point with density of states (11 atoms, 48 k-points, 384-point k-mesh for the density of states): 2.8 min on 16 vCPUs (AMD EPYC).", "Together these used 4.8 vCPU-hours."]}}